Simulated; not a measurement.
{"formula": "CoF2", "space_group": "P4_2/mnm", "property": "the elastic constants, and the bulk, shear and Young's moduli", "method": {"name": "small strains, starting from the crystal as relaxed in MS2", "program": "VASP 6.6.1", "run_in": "MS2", "as_run": ["VASP strained the relaxed crystal, in MS2."], "in_general": "The cell is strained slightly along each independent direction, its atoms are relaxed, and the elastic constants are read from the stresses, in the ground state's own method and magnetic order. The moduli are Hill's means for a dense polycrystal at 0 K. They say how a perfect crystal gives at first, and nothing of when it yields or breaks. Our DFT code, VASP or ABINIT gives the forces and stresses, and our own scripts fit the constants to them. Outside our DFT code they also relax the atoms, and they correct VASP's stress for its cutoff."}, "notes": ["VASP strained the relaxed crystal, in MS2."], "caution": "Some of these results are doubtful; see the notes after them.", "values": {"bulk_modulus_in_GPa": 107, "shear_modulus_in_GPa": 29, "Young's_modulus_in_GPa": 80}, "structure": {"cell": {"a": 4.679, "c": 3.195}, "sites": [["Co", "2a", 0, 0, 0], ["F", "4f", 0.305, 0.305, 0]], "relaxed_in": "MS2", "starting_structure": "a measured one from the Crystallography Open Database"}, "notes_on_the_results": {"notes": ["Elastic constants in GPa (atoms relaxed under strains of about 1%, x along a and y in the plane of a and b): C₁₁ = 110, C₁₂ = 101, C₁₃ = 91.3, C₃₃ = 202, C₄₄ = 36.6, C₆₆ = 87.4.", "A polycrystal, by Hill's mean: bulk modulus 107 GPa, shear modulus 28.9 GPa, Young's modulus 79.6 GPa, Poisson's ratio 0.38. The crystal is so anisotropic that the mean is only a rough guide, since Reuss's and Voigt's bounds put the shear modulus between 16.5 and 41.4 GPa."]}, "run_times": {"this_calculation": ["The learned potential PET-OMat, finite-difference Hessian to precondition DFT's relaxation, 5 runs (6 atoms): 11 to 15 s each on 4 vCPUs (Intel Xeon), summing to 61 s.", "VASP, MS2 relaxation in a fixed cell for the elastic constants, 5 runs (6 atoms, 250 k-points, spin-polarised): from 4.2 min (2 steps) to 57 min (5 steps) on 16 vCPUs, summing to 97 min.", "Together these used 26 vCPU-hours."]}}